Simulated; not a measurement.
{"series": "the passivants of one S vacancy (at S7, a vacancy of S) in a stack of amorphous HfO₂ on monolayer WS₂, by the passivant", "what_changes": "the passivant", "about": "These values are gathered from the members' own records, and the series may have further members that aren't given here. A pair of members is compared in the methods that have both. The methods disagree on it if two put it in opposite orders, each by more than any stated margin, and it's otherwise too close to tell if one is within that margin. Signs are counted likewise. A percentage is null where the mean size is within the margin. Agreement between methods doesn't show that they're right.", "quantities": [{"quantity": "the binding energy against the free atoms or radicals, in eV, with the Fermi level at mid-gap in monolayer WS₂", "methods_and_checks": ["Plane-wave PAW DFT, with waves that fade out about a cutoff of 510 eV and end at 561, the one k-point (¼, ¼, ¼) and 0.01 eV of Gaussian smearing. The meta-GGA r²SCAN and the screened hybrid HSE06 each relaxed all the atoms, at a fixed lattice. In this stack r²SCAN has rVV10 and HSE06 has D3(BJ), and the others have no dispersion. In the model that corrects for periodic images, the sheet has its bulk crystal's permittivities over one layer's spacing, and a further 0.6 Å of vacuum, with smoothed edges, parts it from the insulator on each side. That width was fitted to the far atoms' potentials in 58 charged states of such stacks with glasses, and in five with h-BN. The learned potential PET-MAD proposed the forms. Each defect is in its lowest held charge, and a group such as OH is whole unless a note says otherwise. A layer's band edges are calculated apart, in the same functional on a k-mesh, and lined up by the potential at its inner atoms. They are the bulk material's, and lack a thin layer's confinement, though a monolayer's are those of the lone sheet. A crystal's have r²SCAN's shift from spin–orbit coupling, which nothing else has, and a glass's lie in the tails of its bands. Against 10 measured activation energies of H₂'s reaction with dangling bonds and of the H's loss, with zero-point terms, HSE06 was 0.35 eV off on average (16% of their size). That missed our marks, but beat predicting no change between like cases. The others' mean misses were: HISS 0.36 eV (17%), r²SCAN 0.39 eV (18%). At the Si and Ge of a channel, its barriers counted from H₂ in the gas were on average 0.33 eV too low (21%), and its energies to free an H atom 0.48 eV too high (18%). Some of the measured barriers count from H₂ dissolved in the oxide, which could move that first error by 0.1 eV (6%) either way. Those are all in Si, SiGe, SiC or SiO₂, and no other material's, passivant's or step's energy was checked. r²SCAN's anharmonic X–H stretches were on average 2.6% from 12 measured ones, some of them on free surfaces. That failed our check, as it did no better between like cases than predicting no change. Against 10 measured levels of dangling bonds at Si and SiC under SiO₂, HSE06 was 0.58 eV off on average (28% of the gap). That failed our check, as it did no better between like cases than predicting no change. On Si its +1/0 levels were on average 0.31 eV too low (28%), and its 0/−1 levels 0.13 eV too high (12%). On SiC those of a C adatom over a second-layer C, which may not be the measured centre, were 2.01 eV too high (62%). Against 46 measured levels of main-group defects in bulk crystals, placed in the middle of such stacks' channels, HSE06 gave a value for 43, and was 0.13 eV off on average (7% of the gap). That missed our marks, but beat predicting no change between like cases. Against 24 measured levels of transition metals placed likewise, HSE06 was 0.18 eV off on average (13% of the gap). That passed our check. Against 9 measured levels in insulators, which are less surely assigned, HSE06 gave a value for 7, and was 0.54 eV off on average (8% of the insulator's calculated gap), mostly too low. That missed our marks, but beat predicting no change between like cases. Against 36 measured valence offsets at insulators, HSE06 was 0.73 eV off on average (36% of their size), mostly too low. That missed our marks, but beat predicting no change between like cases. HSE06's isotropic hyperfine couplings were a median of 22% from 9 measured ones. That missed our marks, but beat predicting no change between like cases."], "members": [{"member": "2 F", "note": "With the passivant: In r²SCAN charge −3 lies 1.30 eV lower, by its relaxation alone, once the defect has moved to a site nearby, which isn't counted here. With the passivant: In HSE06's charge +2, +1, 0, −1 and −2 the whole sheet has slid along the film, as only so small a cell allows. That is in its energy. With the passivant: In HSE06's charge +2 the stack's own anions have bonded to each other (O95–O160), which takes two holes. A level that makes such a bond may be the stack's own, and the search reaches it beside only some defects.", "HSE06": 7.27, "HISS": 7.03, "r²SCAN": 7.96}, {"member": "2 H", "note": "At mid-gap HSE06 has the charge 0 when bare, and +2 with the passivant. In HSE06's charge +2 the passivant has left the vacancy's neighbours, and bonds only to O160 and O124. That charge's energies and levels are those of the open vacancy with the passivant beside it. In HSE06's charge +1 the passivant has left the vacancy's neighbours, and bonds only to O160 and O124. That charge's energies and levels are those of the open vacancy with the passivant beside it. With the passivant: In charge +2 and +1 the atoms ended in different forms in HSE06 and r²SCAN, so part of their difference is one of structure.", "HSE06": 6.49, "HISS": 6.54, "r²SCAN": 6.15}, {"member": "Cl", "note": "At mid-gap HSE06 has the charge 0 when bare, and +1 with the passivant. With the passivant: In r²SCAN charge −2 lies 1.49 eV lower, by its relaxation alone, once the defect has moved to a site nearby, which isn't counted here. With the passivant: In r²SCAN charge −3 lies 1.80 eV lower, by its relaxation alone, once the defect has moved to a site nearby, which isn't counted here.", "HSE06": 3.93, "HISS": 3.29, "r²SCAN": 3.68}, {"member": "F", "note": "At mid-gap HSE06 has the charge 0 when bare, and +1 with the passivant. With the passivant: In HSE06 these atoms have left their sites in the clean stack, by up to 1.7 Å: in charge −2 and −3, F199. The energies and levels of such a charge include that rearrangement. With the passivant: In HSE06's charge −2 and −3 the whole sheet has slid along the film, as only so small a cell allows. That is in its energy.", "HSE06": 4.16, "HISS": 4.11, "r²SCAN": 4.48}, {"member": "H", "note": "At mid-gap HSE06 has the charge 0 when bare, and +1 with the passivant. In HSE06's charge +1 the passivant has left the vacancy's neighbours, and bonds only to O160. That charge's energies and levels are those of the open vacancy with the passivant beside it. In HSE06's charge 0 the passivant has left the vacancy's neighbours, and bonds only to O160. That charge's energies and levels are those of the open vacancy with the passivant beside it.", "HSE06": 3.49, "HISS": 3.55, "r²SCAN": 3.29}, {"member": "N", "note": "At mid-gap HSE06 has the charge 0 when bare, and −1 with the passivant.", "HSE06": 6.69, "HISS": 6.27, "r²SCAN": 6.68}, {"member": "NH", "note": "In HSE06's charge +2 the group has come apart, as H200 has left it. In HSE06's charge +1 the group has come apart, as H200 has left it. With the passivant: In r²SCAN charge 0 lies 0.11 eV lower, by its relaxation alone, once the defect has moved to a site nearby, which isn't counted here.", "HSE06": 6.96, "HISS": 6.6, "r²SCAN": 6.8}, {"member": "O", "HSE06": 7.17, "HISS": 6.97, "r²SCAN": 7.44}], "agreement": {"margin": 0.05, "all methods": {"on_each_member's_sign": {"agree": 8, "disagree": 0}, "on_each_pair's_order": {"agree": 26, "disagree": 2}}, "HISS against HSE06": {"on_each_member's_sign": {"agree": 8, "disagree": 0}, "on_each_pair's_order": {"agree": 26, "disagree": 2}, "mean_difference": -0.225, "mean_absolute_difference_as_percent_of_the_mean_size": 4.4, "mean_absolute_difference_in_changes_between_members_as_percent_of_their_mean_size": 16.0}, "r²SCAN against HSE06": {"on_each_member's_sign": {"agree": 8, "disagree": 0}, "on_each_pair's_order": {"agree": 28, "disagree": 0}, "mean_difference": 0.04, "mean_absolute_difference_as_percent_of_the_mean_size": 4.9, "mean_absolute_difference_in_changes_between_members_as_percent_of_their_mean_size": 22.7}}}, {"quantity": "the energy that passivation takes up, in eV, with atoms exchanged with their elements and the Fermi level at mid-gap in monolayer WS₂", "methods_and_checks": ["Plane-wave PAW DFT, with waves that fade out about a cutoff of 510 eV and end at 561, the one k-point (¼, ¼, ¼) and 0.01 eV of Gaussian smearing. The meta-GGA r²SCAN and the screened hybrid HSE06 each relaxed all the atoms, at a fixed lattice. In this stack r²SCAN has rVV10 and HSE06 has D3(BJ), and the others have no dispersion. In the model that corrects for periodic images, the sheet has its bulk crystal's permittivities over one layer's spacing, and a further 0.6 Å of vacuum, with smoothed edges, parts it from the insulator on each side. That width was fitted to the far atoms' potentials in 58 charged states of such stacks with glasses, and in five with h-BN. The learned potential PET-MAD proposed the forms. Each defect is in its lowest held charge, and a group such as OH is whole unless a note says otherwise. A layer's band edges are calculated apart, in the same functional on a k-mesh, and lined up by the potential at its inner atoms. They are the bulk material's, and lack a thin layer's confinement, though a monolayer's are those of the lone sheet. A crystal's have r²SCAN's shift from spin–orbit coupling, which nothing else has, and a glass's lie in the tails of its bands. Against 10 measured activation energies of H₂'s reaction with dangling bonds and of the H's loss, with zero-point terms, HSE06 was 0.35 eV off on average (16% of their size). That missed our marks, but beat predicting no change between like cases. The others' mean misses were: HISS 0.36 eV (17%), r²SCAN 0.39 eV (18%). At the Si and Ge of a channel, its barriers counted from H₂ in the gas were on average 0.33 eV too low (21%), and its energies to free an H atom 0.48 eV too high (18%). Some of the measured barriers count from H₂ dissolved in the oxide, which could move that first error by 0.1 eV (6%) either way. Those are all in Si, SiGe, SiC or SiO₂, and no other material's, passivant's or step's energy was checked. r²SCAN's anharmonic X–H stretches were on average 2.6% from 12 measured ones, some of them on free surfaces. That failed our check, as it did no better between like cases than predicting no change. Against 10 measured levels of dangling bonds at Si and SiC under SiO₂, HSE06 was 0.58 eV off on average (28% of the gap). That failed our check, as it did no better between like cases than predicting no change. On Si its +1/0 levels were on average 0.31 eV too low (28%), and its 0/−1 levels 0.13 eV too high (12%). On SiC those of a C adatom over a second-layer C, which may not be the measured centre, were 2.01 eV too high (62%). Against 46 measured levels of main-group defects in bulk crystals, placed in the middle of such stacks' channels, HSE06 gave a value for 43, and was 0.13 eV off on average (7% of the gap). That missed our marks, but beat predicting no change between like cases. Against 24 measured levels of transition metals placed likewise, HSE06 was 0.18 eV off on average (13% of the gap). That passed our check. Against 9 measured levels in insulators, which are less surely assigned, HSE06 gave a value for 7, and was 0.54 eV off on average (8% of the insulator's calculated gap), mostly too low. That missed our marks, but beat predicting no change between like cases. Against 36 measured valence offsets at insulators, HSE06 was 0.73 eV off on average (36% of their size), mostly too low. That missed our marks, but beat predicting no change between like cases. HSE06's isotropic hyperfine couplings were a median of 22% from 9 measured ones. That missed our marks, but beat predicting no change between like cases."], "members": [{"member": "2 F", "note": "With the passivant: In r²SCAN charge −3 lies 1.30 eV lower, by its relaxation alone, once the defect has moved to a site nearby, which isn't counted here. With the passivant: In HSE06's charge +2, +1, 0, −1 and −2 the whole sheet has slid along the film, as only so small a cell allows. That is in its energy. With the passivant: In HSE06's charge +2 the stack's own anions have bonded to each other (O95–O160), which takes two holes. A level that makes such a bond may be the stack's own, and the search reaches it beside only some defects.", "HSE06": -5.72, "HISS": -5.74, "r²SCAN": -6.23}, {"member": "2 H", "note": "At mid-gap HSE06 has the charge 0 when bare, and +2 with the passivant. In HSE06's charge +2 the passivant has left the vacancy's neighbours, and bonds only to O160 and O124. That charge's energies and levels are those of the open vacancy with the passivant beside it. In HSE06's charge +1 the passivant has left the vacancy's neighbours, and bonds only to O160 and O124. That charge's energies and levels are those of the open vacancy with the passivant beside it. With the passivant: In charge +2 and +1 the atoms ended in different forms in HSE06 and r²SCAN, so part of their difference is one of structure.", "HSE06": -1.96, "HISS": -2.01, "r²SCAN": -1.48}, {"member": "Cl", "note": "At mid-gap HSE06 has the charge 0 when bare, and +1 with the passivant. With the passivant: In r²SCAN charge −2 lies 1.49 eV lower, by its relaxation alone, once the defect has moved to a site nearby, which isn't counted here. With the passivant: In r²SCAN charge −3 lies 1.80 eV lower, by its relaxation alone, once the defect has moved to a site nearby, which isn't counted here.", "HSE06": -2.62, "HISS": -2.08, "r²SCAN": -2.37}, {"member": "F", "note": "At mid-gap HSE06 has the charge 0 when bare, and +1 with the passivant. With the passivant: In HSE06 these atoms have left their sites in the clean stack, by up to 1.7 Å: in charge −2 and −3, F199. The energies and levels of such a charge include that rearrangement. With the passivant: In HSE06's charge −2 and −3 the whole sheet has slid along the film, as only so small a cell allows. That is in its energy.", "HSE06": -3.38, "HISS": -3.46, "r²SCAN": -3.62}, {"member": "H", "note": "At mid-gap HSE06 has the charge 0 when bare, and +1 with the passivant. In HSE06's charge +1 the passivant has left the vacancy's neighbours, and bonds only to O160. That charge's energies and levels are those of the open vacancy with the passivant beside it. In HSE06's charge 0 the passivant has left the vacancy's neighbours, and bonds only to O160. That charge's energies and levels are those of the open vacancy with the passivant beside it.", "HSE06": -1.22, "HISS": -1.28, "r²SCAN": -0.96}, {"member": "N", "note": "At mid-gap HSE06 has the charge 0 when bare, and −1 with the passivant.", "HSE06": -1.79, "HISS": -1.58, "r²SCAN": -1.89}, {"member": "NH", "note": "In HSE06's charge +2 the group has come apart, as H200 has left it. In HSE06's charge +1 the group has come apart, as H200 has left it. With the passivant: In r²SCAN charge 0 lies 0.11 eV lower, by its relaxation alone, once the defect has moved to a site nearby, which isn't counted here.", "HSE06": -3.49, "HISS": -3.3, "r²SCAN": -3.34}, {"member": "O", "HSE06": -4.46, "HISS": -4.44, "r²SCAN": -4.6}], "agreement": {"margin": 0.05, "all methods": {"on_each_member's_sign": {"agree": 8, "disagree": 0}, "on_each_pair's_order": {"agree": 26, "disagree": 2}}, "HISS against HSE06": {"on_each_member's_sign": {"agree": 8, "disagree": 0}, "on_each_pair's_order": {"agree": 27, "disagree": 1}, "mean_difference": 0.0937, "mean_absolute_difference_as_percent_of_the_mean_size": 4.7, "mean_absolute_difference_in_changes_between_members_as_percent_of_their_mean_size": 12.8}, "r²SCAN against HSE06": {"on_each_member's_sign": {"agree": 8, "disagree": 0}, "on_each_pair's_order": {"agree": 26, "disagree": 2}, "mean_difference": 0.0187, "mean_absolute_difference_as_percent_of_the_mean_size": 8.6, "mean_absolute_difference_in_changes_between_members_as_percent_of_their_mean_size": 21.6}}}, {"quantity": "the level +2/+1 with the passivant, in eV over the valence edge of monolayer WS₂", "methods_and_checks": ["Plane-wave PAW DFT, with waves that fade out about a cutoff of 510 eV and end at 561, the one k-point (¼, ¼, ¼) and 0.01 eV of Gaussian smearing. The meta-GGA r²SCAN and the screened hybrid HSE06 each relaxed all the atoms, at a fixed lattice. In this stack r²SCAN has rVV10 and HSE06 has D3(BJ), and the others have no dispersion. In the model that corrects for periodic images, the sheet has its bulk crystal's permittivities over one layer's spacing, and a further 0.6 Å of vacuum, with smoothed edges, parts it from the insulator on each side. That width was fitted to the far atoms' potentials in 58 charged states of such stacks with glasses, and in five with h-BN. The learned potential PET-MAD proposed the forms. Each defect is in its lowest held charge, and a group such as OH is whole unless a note says otherwise. A layer's band edges are calculated apart, in the same functional on a k-mesh, and lined up by the potential at its inner atoms. They are the bulk material's, and lack a thin layer's confinement, though a monolayer's are those of the lone sheet. A crystal's have r²SCAN's shift from spin–orbit coupling, which nothing else has, and a glass's lie in the tails of its bands. Against 10 measured activation energies of H₂'s reaction with dangling bonds and of the H's loss, with zero-point terms, HSE06 was 0.35 eV off on average (16% of their size). That missed our marks, but beat predicting no change between like cases. The others' mean misses were: HISS 0.36 eV (17%), r²SCAN 0.39 eV (18%). At the Si and Ge of a channel, its barriers counted from H₂ in the gas were on average 0.33 eV too low (21%), and its energies to free an H atom 0.48 eV too high (18%). Some of the measured barriers count from H₂ dissolved in the oxide, which could move that first error by 0.1 eV (6%) either way. Those are all in Si, SiGe, SiC or SiO₂, and no other material's, passivant's or step's energy was checked. r²SCAN's anharmonic X–H stretches were on average 2.6% from 12 measured ones, some of them on free surfaces. That failed our check, as it did no better between like cases than predicting no change. Against 10 measured levels of dangling bonds at Si and SiC under SiO₂, HSE06 was 0.58 eV off on average (28% of the gap). That failed our check, as it did no better between like cases than predicting no change. On Si its +1/0 levels were on average 0.31 eV too low (28%), and its 0/−1 levels 0.13 eV too high (12%). On SiC those of a C adatom over a second-layer C, which may not be the measured centre, were 2.01 eV too high (62%). Against 46 measured levels of main-group defects in bulk crystals, placed in the middle of such stacks' channels, HSE06 gave a value for 43, and was 0.13 eV off on average (7% of the gap). That missed our marks, but beat predicting no change between like cases. Against 24 measured levels of transition metals placed likewise, HSE06 was 0.18 eV off on average (13% of the gap). That passed our check. Against 9 measured levels in insulators, which are less surely assigned, HSE06 gave a value for 7, and was 0.54 eV off on average (8% of the insulator's calculated gap), mostly too low. That missed our marks, but beat predicting no change between like cases. Against 36 measured valence offsets at insulators, HSE06 was 0.73 eV off on average (36% of their size), mostly too low. That missed our marks, but beat predicting no change between like cases. HSE06's isotropic hyperfine couplings were a median of 22% from 9 measured ones. That missed our marks, but beat predicting no change between like cases."], "members": [{"member": "2 F", "note": "In HSE06 these two charges are never the lowest together. With the passivant: In r²SCAN charge −3 lies 1.30 eV lower, by its relaxation alone, once the defect has moved to a site nearby, which isn't counted here. With the passivant: In HSE06's charge +2, +1, 0, −1 and −2 the whole sheet has slid along the film, as only so small a cell allows. That is in its energy. With the passivant: In HSE06's charge +2 the stack's own anions have bonded to each other (O95–O160), which takes two holes. A level that makes such a bond may be the stack's own, and the search reaches it beside only some defects.", "HSE06": 0.69, "HISS": 0.79, "TASK": 0.36}, {"member": "2 H", "note": "In HSE06's charge +2 the passivant has left the vacancy's neighbours, and bonds only to O160 and O124. That charge's energies and levels are those of the open vacancy with the passivant beside it. In HSE06's charge +1 the passivant has left the vacancy's neighbours, and bonds only to O160 and O124. That charge's energies and levels are those of the open vacancy with the passivant beside it. With the passivant: In charge +2 and +1 the atoms ended in different forms in HSE06 and r²SCAN, so part of their difference is one of structure.", "HSE06": 1.31, "HISS": 1.26, "TASK": 1.28, "r²SCAN": 1.13}, {"member": "NH", "note": "In HSE06's charge +2 the group has come apart, as H200 has left it. In HSE06's charge +1 the group has come apart, as H200 has left it. With the passivant: In r²SCAN charge 0 lies 0.11 eV lower, by its relaxation alone, once the defect has moved to a site nearby, which isn't counted here.", "HSE06": -0.01, "HISS": -0.09, "TASK": 0.06, "r²SCAN": -0.07}], "agreement": {"margin": 0.05, "HISS against HSE06": {"on_each_member's_sign": {"agree": 2, "disagree": 0, "too_close_to_tell": 1}, "on_each_pair's_order": {"agree": 3, "disagree": 0}, "mean_difference": -0.01, "mean_absolute_difference_as_percent_of_the_mean_size": 11.4, "mean_absolute_difference_in_changes_between_members_as_percent_of_their_mean_size": 13.6}, "TASK against HSE06": {"on_each_member's_sign": {"agree": 2, "disagree": 0, "too_close_to_tell": 1}, "on_each_pair's_order": {"agree": 3, "disagree": 0}, "mean_difference": -0.0967, "mean_absolute_difference_as_percent_of_the_mean_size": 21.4, "mean_absolute_difference_in_changes_between_members_as_percent_of_their_mean_size": 30.3}, "r²SCAN against HSE06": {"on_each_member's_sign": {"agree": 1, "disagree": 0, "too_close_to_tell": 1}, "on_each_pair's_order": {"agree": 1, "disagree": 0}, "mean_difference": -0.12, "mean_absolute_difference_as_percent_of_the_mean_size": 18.2, "mean_absolute_difference_in_changes_between_members_as_percent_of_their_mean_size": 9.1}}}, {"quantity": "the level +1/0 with the passivant, in eV over the valence edge of monolayer WS₂", "methods_and_checks": ["Plane-wave PAW DFT, with waves that fade out about a cutoff of 510 eV and end at 561, the one k-point (¼, ¼, ¼) and 0.01 eV of Gaussian smearing. The meta-GGA r²SCAN and the screened hybrid HSE06 each relaxed all the atoms, at a fixed lattice. In this stack r²SCAN has rVV10 and HSE06 has D3(BJ), and the others have no dispersion. In the model that corrects for periodic images, the sheet has its bulk crystal's permittivities over one layer's spacing, and a further 0.6 Å of vacuum, with smoothed edges, parts it from the insulator on each side. That width was fitted to the far atoms' potentials in 58 charged states of such stacks with glasses, and in five with h-BN. The learned potential PET-MAD proposed the forms. Each defect is in its lowest held charge, and a group such as OH is whole unless a note says otherwise. A layer's band edges are calculated apart, in the same functional on a k-mesh, and lined up by the potential at its inner atoms. They are the bulk material's, and lack a thin layer's confinement, though a monolayer's are those of the lone sheet. A crystal's have r²SCAN's shift from spin–orbit coupling, which nothing else has, and a glass's lie in the tails of its bands. Against 10 measured activation energies of H₂'s reaction with dangling bonds and of the H's loss, with zero-point terms, HSE06 was 0.35 eV off on average (16% of their size). That missed our marks, but beat predicting no change between like cases. The others' mean misses were: HISS 0.36 eV (17%), r²SCAN 0.39 eV (18%). At the Si and Ge of a channel, its barriers counted from H₂ in the gas were on average 0.33 eV too low (21%), and its energies to free an H atom 0.48 eV too high (18%). Some of the measured barriers count from H₂ dissolved in the oxide, which could move that first error by 0.1 eV (6%) either way. Those are all in Si, SiGe, SiC or SiO₂, and no other material's, passivant's or step's energy was checked. r²SCAN's anharmonic X–H stretches were on average 2.6% from 12 measured ones, some of them on free surfaces. That failed our check, as it did no better between like cases than predicting no change. Against 10 measured levels of dangling bonds at Si and SiC under SiO₂, HSE06 was 0.58 eV off on average (28% of the gap). That failed our check, as it did no better between like cases than predicting no change. On Si its +1/0 levels were on average 0.31 eV too low (28%), and its 0/−1 levels 0.13 eV too high (12%). On SiC those of a C adatom over a second-layer C, which may not be the measured centre, were 2.01 eV too high (62%). Against 46 measured levels of main-group defects in bulk crystals, placed in the middle of such stacks' channels, HSE06 gave a value for 43, and was 0.13 eV off on average (7% of the gap). That missed our marks, but beat predicting no change between like cases. Against 24 measured levels of transition metals placed likewise, HSE06 was 0.18 eV off on average (13% of the gap). That passed our check. Against 9 measured levels in insulators, which are less surely assigned, HSE06 gave a value for 7, and was 0.54 eV off on average (8% of the insulator's calculated gap), mostly too low. That missed our marks, but beat predicting no change between like cases. Against 36 measured valence offsets at insulators, HSE06 was 0.73 eV off on average (36% of their size), mostly too low. That missed our marks, but beat predicting no change between like cases. HSE06's isotropic hyperfine couplings were a median of 22% from 9 measured ones. That missed our marks, but beat predicting no change between like cases."], "members": [{"member": "2 F", "note": "In HSE06 these two charges are never the lowest together. With the passivant: In r²SCAN charge −3 lies 1.30 eV lower, by its relaxation alone, once the defect has moved to a site nearby, which isn't counted here. With the passivant: In HSE06's charge +2, +1, 0, −1 and −2 the whole sheet has slid along the film, as only so small a cell allows. That is in its energy. With the passivant: In HSE06's charge +2 the stack's own anions have bonded to each other (O95–O160), which takes two holes. A level that makes such a bond may be the stack's own, and the search reaches it beside only some defects.", "HSE06": 0.0, "HISS": 0.09, "TASK": -0.33, "r²SCAN": -0.22}, {"member": "2 H", "note": "In HSE06's charge +2 the passivant has left the vacancy's neighbours, and bonds only to O160 and O124. That charge's energies and levels are those of the open vacancy with the passivant beside it. In HSE06's charge +1 the passivant has left the vacancy's neighbours, and bonds only to O160 and O124. That charge's energies and levels are those of the open vacancy with the passivant beside it. With the passivant: In charge +2 and +1 the atoms ended in different forms in HSE06 and r²SCAN, so part of their difference is one of structure.", "HSE06": 1.55, "HISS": 1.65, "TASK": 1.45, "r²SCAN": 1.29}, {"member": "Cl", "note": "With the passivant: In r²SCAN charge −2 lies 1.49 eV lower, by its relaxation alone, once the defect has moved to a site nearby, which isn't counted here. With the passivant: In r²SCAN charge −3 lies 1.80 eV lower, by its relaxation alone, once the defect has moved to a site nearby, which isn't counted here.", "HSE06": 1.63, "HISS": 1.58, "TASK": 1.63, "r²SCAN": 1.44}, {"member": "F", "note": "With the passivant: In HSE06 these atoms have left their sites in the clean stack, by up to 1.7 Å: in charge −2 and −3, F199. The energies and levels of such a charge include that rearrangement. With the passivant: In HSE06's charge −2 and −3 the whole sheet has slid along the film, as only so small a cell allows. That is in its energy.", "HSE06": 1.17, "HISS": 1.14, "TASK": 1.26, "r²SCAN": 1.06}, {"member": "H", "note": "In HSE06's charge +1 the passivant has left the vacancy's neighbours, and bonds only to O160. That charge's energies and levels are those of the open vacancy with the passivant beside it. In HSE06's charge 0 the passivant has left the vacancy's neighbours, and bonds only to O160. That charge's energies and levels are those of the open vacancy with the passivant beside it.", "HSE06": 1.37, "HISS": 1.31, "TASK": 1.34, "r²SCAN": 1.19}, {"member": "N", "HSE06": 0.04, "HISS": -0.04, "TASK": 0.1, "r²SCAN": -0.01}, {"member": "NH", "note": "In HSE06's charge +2 the group has come apart, as H200 has left it. In HSE06's charge +1 the group has come apart, as H200 has left it. With the passivant: In r²SCAN charge 0 lies 0.11 eV lower, by its relaxation alone, once the defect has moved to a site nearby, which isn't counted here.", "HSE06": 0.18, "HISS": 0.23, "TASK": 0.09, "r²SCAN": 0.01}], "agreement": {"margin": 0.05, "HISS against HSE06": {"on_each_member's_sign": {"agree": 5, "disagree": 0, "too_close_to_tell": 2}, "on_each_pair's_order": {"agree": 19, "disagree": 1, "too_close_to_tell": 1}, "mean_difference": 0.00286, "mean_absolute_difference_as_percent_of_the_mean_size": 7.7, "mean_absolute_difference_in_changes_between_members_as_percent_of_their_mean_size": 10.3}, "TASK against HSE06": {"on_each_member's_sign": {"agree": 5, "disagree": 0, "too_close_to_tell": 2}, "on_each_pair's_order": {"agree": 19, "disagree": 0, "too_close_to_tell": 2}, "mean_difference": -0.0571, "mean_absolute_difference_as_percent_of_the_mean_size": 11.8, "mean_absolute_difference_in_changes_between_members_as_percent_of_their_mean_size": 18.4}, "r²SCAN against HSE06": {"on_each_member's_sign": {"agree": 4, "disagree": 0, "too_close_to_tell": 3}, "on_each_pair's_order": {"agree": 19, "disagree": 0, "too_close_to_tell": 2}, "mean_difference": -0.169, "mean_absolute_difference_as_percent_of_the_mean_size": 19.9, "mean_absolute_difference_in_changes_between_members_as_percent_of_their_mean_size": 9.6}}}, {"quantity": "the level 0/−1 with the passivant, in eV over the valence edge of monolayer WS₂", "methods_and_checks": ["Plane-wave PAW DFT, with waves that fade out about a cutoff of 510 eV and end at 561, the one k-point (¼, ¼, ¼) and 0.01 eV of Gaussian smearing. The meta-GGA r²SCAN and the screened hybrid HSE06 each relaxed all the atoms, at a fixed lattice. In this stack r²SCAN has rVV10 and HSE06 has D3(BJ), and the others have no dispersion. In the model that corrects for periodic images, the sheet has its bulk crystal's permittivities over one layer's spacing, and a further 0.6 Å of vacuum, with smoothed edges, parts it from the insulator on each side. That width was fitted to the far atoms' potentials in 58 charged states of such stacks with glasses, and in five with h-BN. The learned potential PET-MAD proposed the forms. Each defect is in its lowest held charge, and a group such as OH is whole unless a note says otherwise. A layer's band edges are calculated apart, in the same functional on a k-mesh, and lined up by the potential at its inner atoms. They are the bulk material's, and lack a thin layer's confinement, though a monolayer's are those of the lone sheet. A crystal's have r²SCAN's shift from spin–orbit coupling, which nothing else has, and a glass's lie in the tails of its bands. Against 10 measured activation energies of H₂'s reaction with dangling bonds and of the H's loss, with zero-point terms, HSE06 was 0.35 eV off on average (16% of their size). That missed our marks, but beat predicting no change between like cases. The others' mean misses were: HISS 0.36 eV (17%), r²SCAN 0.39 eV (18%). At the Si and Ge of a channel, its barriers counted from H₂ in the gas were on average 0.33 eV too low (21%), and its energies to free an H atom 0.48 eV too high (18%). Some of the measured barriers count from H₂ dissolved in the oxide, which could move that first error by 0.1 eV (6%) either way. Those are all in Si, SiGe, SiC or SiO₂, and no other material's, passivant's or step's energy was checked. r²SCAN's anharmonic X–H stretches were on average 2.6% from 12 measured ones, some of them on free surfaces. That failed our check, as it did no better between like cases than predicting no change. Against 10 measured levels of dangling bonds at Si and SiC under SiO₂, HSE06 was 0.58 eV off on average (28% of the gap). That failed our check, as it did no better between like cases than predicting no change. On Si its +1/0 levels were on average 0.31 eV too low (28%), and its 0/−1 levels 0.13 eV too high (12%). On SiC those of a C adatom over a second-layer C, which may not be the measured centre, were 2.01 eV too high (62%). Against 46 measured levels of main-group defects in bulk crystals, placed in the middle of such stacks' channels, HSE06 gave a value for 43, and was 0.13 eV off on average (7% of the gap). That missed our marks, but beat predicting no change between like cases. Against 24 measured levels of transition metals placed likewise, HSE06 was 0.18 eV off on average (13% of the gap). That passed our check. Against 9 measured levels in insulators, which are less surely assigned, HSE06 gave a value for 7, and was 0.54 eV off on average (8% of the insulator's calculated gap), mostly too low. That missed our marks, but beat predicting no change between like cases. Against 36 measured valence offsets at insulators, HSE06 was 0.73 eV off on average (36% of their size), mostly too low. That missed our marks, but beat predicting no change between like cases. HSE06's isotropic hyperfine couplings were a median of 22% from 9 measured ones. That missed our marks, but beat predicting no change between like cases."], "members": [{"member": "2 F", "note": "With the passivant: In r²SCAN charge −3 lies 1.30 eV lower, by its relaxation alone, once the defect has moved to a site nearby, which isn't counted here. With the passivant: In HSE06's charge +2, +1, 0, −1 and −2 the whole sheet has slid along the film, as only so small a cell allows. That is in its energy. With the passivant: In HSE06's charge +2 the stack's own anions have bonded to each other (O95–O160), which takes two holes. A level that makes such a bond may be the stack's own, and the search reaches it beside only some defects.", "HSE06": 1.37, "HISS": 1.35, "TASK": 1.41, "r²SCAN": 1.25}, {"member": "2 H", "note": "In HSE06's charge +2 the passivant has left the vacancy's neighbours, and bonds only to O160 and O124. That charge's energies and levels are those of the open vacancy with the passivant beside it. In HSE06's charge +1 the passivant has left the vacancy's neighbours, and bonds only to O160 and O124. That charge's energies and levels are those of the open vacancy with the passivant beside it. With the passivant: In charge +2 and +1 the atoms ended in different forms in HSE06 and r²SCAN, so part of their difference is one of structure.", "HSE06": 2.0, "HISS": 2.26, "TASK": 1.81, "r²SCAN": 1.68}, {"member": "Cl", "note": "With the passivant: In r²SCAN charge −2 lies 1.49 eV lower, by its relaxation alone, once the defect has moved to a site nearby, which isn't counted here. With the passivant: In r²SCAN charge −3 lies 1.80 eV lower, by its relaxation alone, once the defect has moved to a site nearby, which isn't counted here.", "HSE06": 2.04, "HISS": 2.2, "TASK": 2.08, "r²SCAN": 1.72}, {"member": "F", "note": "In HSE06 these two charges are never the lowest together. With the passivant: In HSE06 these atoms have left their sites in the clean stack, by up to 1.7 Å: in charge −2 and −3, F199. The energies and levels of such a charge include that rearrangement. With the passivant: In HSE06's charge −2 and −3 the whole sheet has slid along the film, as only so small a cell allows. That is in its energy.", "HSE06": 1.8, "HISS": 1.94, "TASK": 1.89, "r²SCAN": 1.56}, {"member": "H", "note": "In HSE06's charge +1 the passivant has left the vacancy's neighbours, and bonds only to O160. That charge's energies and levels are those of the open vacancy with the passivant beside it. In HSE06's charge 0 the passivant has left the vacancy's neighbours, and bonds only to O160. That charge's energies and levels are those of the open vacancy with the passivant beside it.", "HSE06": 1.96, "HISS": 2.12, "TASK": 1.67, "r²SCAN": 1.64}, {"member": "N", "HSE06": 0.61, "HISS": 0.61, "TASK": 0.6, "r²SCAN": 0.46}], "agreement": {"margin": 0.05, "HISS against HSE06": {"on_each_member's_sign": {"agree": 6, "disagree": 0}, "on_each_pair's_order": {"agree": 13, "disagree": 0, "too_close_to_tell": 2}, "mean_difference": 0.117, "mean_absolute_difference_as_percent_of_the_mean_size": 7.6, "mean_absolute_difference_in_changes_between_members_as_percent_of_their_mean_size": 20.7}, "TASK against HSE06": {"on_each_member's_sign": {"agree": 6, "disagree": 0}, "on_each_pair's_order": {"agree": 11, "disagree": 2, "too_close_to_tell": 2}, "mean_difference": -0.0533, "mean_absolute_difference_as_percent_of_the_mean_size": 6.7, "mean_absolute_difference_in_changes_between_members_as_percent_of_their_mean_size": 28.7}, "r²SCAN against HSE06": {"on_each_member's_sign": {"agree": 6, "disagree": 0}, "on_each_pair's_order": {"agree": 13, "disagree": 0, "too_close_to_tell": 2}, "mean_difference": -0.245, "mean_absolute_difference_as_percent_of_the_mean_size": 15.0, "mean_absolute_difference_in_changes_between_members_as_percent_of_their_mean_size": 17.3}}}, {"quantity": "the level −1/−2 with the passivant, in eV over the valence edge of monolayer WS₂", "methods_and_checks": ["Plane-wave PAW DFT, with waves that fade out about a cutoff of 510 eV and end at 561, the one k-point (¼, ¼, ¼) and 0.01 eV of Gaussian smearing. The meta-GGA r²SCAN and the screened hybrid HSE06 each relaxed all the atoms, at a fixed lattice. In this stack r²SCAN has rVV10 and HSE06 has D3(BJ), and the others have no dispersion. In the model that corrects for periodic images, the sheet has its bulk crystal's permittivities over one layer's spacing, and a further 0.6 Å of vacuum, with smoothed edges, parts it from the insulator on each side. That width was fitted to the far atoms' potentials in 58 charged states of such stacks with glasses, and in five with h-BN. The learned potential PET-MAD proposed the forms. Each defect is in its lowest held charge, and a group such as OH is whole unless a note says otherwise. A layer's band edges are calculated apart, in the same functional on a k-mesh, and lined up by the potential at its inner atoms. They are the bulk material's, and lack a thin layer's confinement, though a monolayer's are those of the lone sheet. A crystal's have r²SCAN's shift from spin–orbit coupling, which nothing else has, and a glass's lie in the tails of its bands. Against 10 measured activation energies of H₂'s reaction with dangling bonds and of the H's loss, with zero-point terms, HSE06 was 0.35 eV off on average (16% of their size). That missed our marks, but beat predicting no change between like cases. The others' mean misses were: HISS 0.36 eV (17%), r²SCAN 0.39 eV (18%). At the Si and Ge of a channel, its barriers counted from H₂ in the gas were on average 0.33 eV too low (21%), and its energies to free an H atom 0.48 eV too high (18%). Some of the measured barriers count from H₂ dissolved in the oxide, which could move that first error by 0.1 eV (6%) either way. Those are all in Si, SiGe, SiC or SiO₂, and no other material's, passivant's or step's energy was checked. r²SCAN's anharmonic X–H stretches were on average 2.6% from 12 measured ones, some of them on free surfaces. That failed our check, as it did no better between like cases than predicting no change. Against 10 measured levels of dangling bonds at Si and SiC under SiO₂, HSE06 was 0.58 eV off on average (28% of the gap). That failed our check, as it did no better between like cases than predicting no change. On Si its +1/0 levels were on average 0.31 eV too low (28%), and its 0/−1 levels 0.13 eV too high (12%). On SiC those of a C adatom over a second-layer C, which may not be the measured centre, were 2.01 eV too high (62%). Against 46 measured levels of main-group defects in bulk crystals, placed in the middle of such stacks' channels, HSE06 gave a value for 43, and was 0.13 eV off on average (7% of the gap). That missed our marks, but beat predicting no change between like cases. Against 24 measured levels of transition metals placed likewise, HSE06 was 0.18 eV off on average (13% of the gap). That passed our check. Against 9 measured levels in insulators, which are less surely assigned, HSE06 gave a value for 7, and was 0.54 eV off on average (8% of the insulator's calculated gap), mostly too low. That missed our marks, but beat predicting no change between like cases. Against 36 measured valence offsets at insulators, HSE06 was 0.73 eV off on average (36% of their size), mostly too low. That missed our marks, but beat predicting no change between like cases. HSE06's isotropic hyperfine couplings were a median of 22% from 9 measured ones. That missed our marks, but beat predicting no change between like cases."], "members": [{"member": "2 F", "note": "With the passivant: In r²SCAN charge −3 lies 1.30 eV lower, by its relaxation alone, once the defect has moved to a site nearby, which isn't counted here. With the passivant: In HSE06's charge +2, +1, 0, −1 and −2 the whole sheet has slid along the film, as only so small a cell allows. That is in its energy. With the passivant: In HSE06's charge +2 the stack's own anions have bonded to each other (O95–O160), which takes two holes. A level that makes such a bond may be the stack's own, and the search reaches it beside only some defects.", "HSE06": 1.95, "HISS": 2.11, "TASK": 1.96, "r²SCAN": 1.69}, {"member": "2 H", "note": "In HSE06's charge +2 the passivant has left the vacancy's neighbours, and bonds only to O160 and O124. That charge's energies and levels are those of the open vacancy with the passivant beside it. In HSE06's charge +1 the passivant has left the vacancy's neighbours, and bonds only to O160 and O124. That charge's energies and levels are those of the open vacancy with the passivant beside it. With the passivant: In charge +2 and +1 the atoms ended in different forms in HSE06 and r²SCAN, so part of their difference is one of structure.", "HSE06": 2.29, "HISS": 2.42, "TASK": 2.29, "r²SCAN": 2.03}, {"member": "Cl", "note": "With the passivant: In r²SCAN charge −2 lies 1.49 eV lower, by its relaxation alone, once the defect has moved to a site nearby, which isn't counted here. With the passivant: In r²SCAN charge −3 lies 1.80 eV lower, by its relaxation alone, once the defect has moved to a site nearby, which isn't counted here.", "HSE06": 2.34, "HISS": 2.41, "TASK": 2.17, "r²SCAN": 2.0}, {"member": "F", "note": "In HSE06 these two charges are never the lowest together. With the passivant: In HSE06 these atoms have left their sites in the clean stack, by up to 1.7 Å: in charge −2 and −3, F199. The energies and levels of such a charge include that rearrangement. With the passivant: In HSE06's charge −2 and −3 the whole sheet has slid along the film, as only so small a cell allows. That is in its energy.", "HSE06": 1.77, "HISS": 1.84, "TASK": 1.76, "r²SCAN": 1.53}, {"member": "H", "note": "In HSE06's charge +1 the passivant has left the vacancy's neighbours, and bonds only to O160. That charge's energies and levels are those of the open vacancy with the passivant beside it. In HSE06's charge 0 the passivant has left the vacancy's neighbours, and bonds only to O160. That charge's energies and levels are those of the open vacancy with the passivant beside it.", "HSE06": 2.28, "HISS": 2.4, "TASK": 2.36, "r²SCAN": 2.0}], "agreement": {"margin": 0.05, "HISS against HSE06": {"on_each_member's_sign": {"agree": 5, "disagree": 0}, "on_each_pair's_order": {"agree": 7, "disagree": 0, "too_close_to_tell": 3}, "mean_difference": 0.11, "mean_absolute_difference_as_percent_of_the_mean_size": 5.2, "mean_absolute_difference_in_changes_between_members_as_percent_of_their_mean_size": 16.2}, "TASK against HSE06": {"on_each_member's_sign": {"agree": 5, "disagree": 0}, "on_each_pair's_order": {"agree": 7, "disagree": 1, "too_close_to_tell": 2}, "mean_difference": -0.018, "mean_absolute_difference_as_percent_of_the_mean_size": 2.5, "mean_absolute_difference_in_changes_between_members_as_percent_of_their_mean_size": 35.1}, "r²SCAN against HSE06": {"on_each_member's_sign": {"agree": 5, "disagree": 0}, "on_each_pair's_order": {"agree": 7, "disagree": 0, "too_close_to_tell": 3}, "mean_difference": -0.276, "mean_absolute_difference_as_percent_of_the_mean_size": 13.0, "mean_absolute_difference_in_changes_between_members_as_percent_of_their_mean_size": 14.9}}}, {"quantity": "the level −2/−3 with the passivant, in eV over the valence edge of monolayer WS₂", "methods_and_checks": ["Plane-wave PAW DFT, with waves that fade out about a cutoff of 510 eV and end at 561, the one k-point (¼, ¼, ¼) and 0.01 eV of Gaussian smearing. The meta-GGA r²SCAN and the screened hybrid HSE06 each relaxed all the atoms, at a fixed lattice. In this stack r²SCAN has rVV10 and HSE06 has D3(BJ), and the others have no dispersion. In the model that corrects for periodic images, the sheet has its bulk crystal's permittivities over one layer's spacing, and a further 0.6 Å of vacuum, with smoothed edges, parts it from the insulator on each side. That width was fitted to the far atoms' potentials in 58 charged states of such stacks with glasses, and in five with h-BN. The learned potential PET-MAD proposed the forms. Each defect is in its lowest held charge, and a group such as OH is whole unless a note says otherwise. A layer's band edges are calculated apart, in the same functional on a k-mesh, and lined up by the potential at its inner atoms. They are the bulk material's, and lack a thin layer's confinement, though a monolayer's are those of the lone sheet. A crystal's have r²SCAN's shift from spin–orbit coupling, which nothing else has, and a glass's lie in the tails of its bands. Against 10 measured activation energies of H₂'s reaction with dangling bonds and of the H's loss, with zero-point terms, HSE06 was 0.35 eV off on average (16% of their size). That missed our marks, but beat predicting no change between like cases. The others' mean misses were: HISS 0.36 eV (17%), r²SCAN 0.39 eV (18%). At the Si and Ge of a channel, its barriers counted from H₂ in the gas were on average 0.33 eV too low (21%), and its energies to free an H atom 0.48 eV too high (18%). Some of the measured barriers count from H₂ dissolved in the oxide, which could move that first error by 0.1 eV (6%) either way. Those are all in Si, SiGe, SiC or SiO₂, and no other material's, passivant's or step's energy was checked. r²SCAN's anharmonic X–H stretches were on average 2.6% from 12 measured ones, some of them on free surfaces. That failed our check, as it did no better between like cases than predicting no change. Against 10 measured levels of dangling bonds at Si and SiC under SiO₂, HSE06 was 0.58 eV off on average (28% of the gap). That failed our check, as it did no better between like cases than predicting no change. On Si its +1/0 levels were on average 0.31 eV too low (28%), and its 0/−1 levels 0.13 eV too high (12%). On SiC those of a C adatom over a second-layer C, which may not be the measured centre, were 2.01 eV too high (62%). Against 46 measured levels of main-group defects in bulk crystals, placed in the middle of such stacks' channels, HSE06 gave a value for 43, and was 0.13 eV off on average (7% of the gap). That missed our marks, but beat predicting no change between like cases. Against 24 measured levels of transition metals placed likewise, HSE06 was 0.18 eV off on average (13% of the gap). That passed our check. Against 9 measured levels in insulators, which are less surely assigned, HSE06 gave a value for 7, and was 0.54 eV off on average (8% of the insulator's calculated gap), mostly too low. That missed our marks, but beat predicting no change between like cases. Against 36 measured valence offsets at insulators, HSE06 was 0.73 eV off on average (36% of their size), mostly too low. That missed our marks, but beat predicting no change between like cases. HSE06's isotropic hyperfine couplings were a median of 22% from 9 measured ones. That missed our marks, but beat predicting no change between like cases."], "members": [{"member": "2 F", "note": "With the passivant: In r²SCAN charge −3 lies 1.30 eV lower, by its relaxation alone, once the defect has moved to a site nearby, which isn't counted here. With the passivant: In HSE06's charge +2, +1, 0, −1 and −2 the whole sheet has slid along the film, as only so small a cell allows. That is in its energy. With the passivant: In HSE06's charge +2 the stack's own anions have bonded to each other (O95–O160), which takes two holes. A level that makes such a bond may be the stack's own, and the search reaches it beside only some defects.", "HSE06": 2.43, "HISS": 2.51, "TASK": 2.52, "r²SCAN": 2.13}, {"member": "Cl", "note": "With the passivant: In r²SCAN charge −2 lies 1.49 eV lower, by its relaxation alone, once the defect has moved to a site nearby, which isn't counted here. With the passivant: In r²SCAN charge −3 lies 1.80 eV lower, by its relaxation alone, once the defect has moved to a site nearby, which isn't counted here.", "HSE06": 2.51, "HISS": 2.56, "TASK": 2.72, "r²SCAN": 2.21}, {"member": "F", "note": "With the passivant: In HSE06 these atoms have left their sites in the clean stack, by up to 1.7 Å: in charge −2 and −3, F199. The energies and levels of such a charge include that rearrangement. With the passivant: In HSE06's charge −2 and −3 the whole sheet has slid along the film, as only so small a cell allows. That is in its energy.", "HSE06": 2.15, "HISS": 2.27, "TASK": 2.09, "r²SCAN": 1.89}, {"member": "H", "note": "In HSE06's charge +1 the passivant has left the vacancy's neighbours, and bonds only to O160. That charge's energies and levels are those of the open vacancy with the passivant beside it. In HSE06's charge 0 the passivant has left the vacancy's neighbours, and bonds only to O160. That charge's energies and levels are those of the open vacancy with the passivant beside it.", "HSE06": 2.92, "HISS": 3.12, "TASK": 3.0, "r²SCAN": 2.55}], "agreement": {"margin": 0.05, "HISS against HSE06": {"on_each_member's_sign": {"agree": 4, "disagree": 0}, "on_each_pair's_order": {"agree": 5, "disagree": 0, "too_close_to_tell": 1}, "mean_difference": 0.113, "mean_absolute_difference_as_percent_of_the_mean_size": 4.5, "mean_absolute_difference_in_changes_between_members_as_percent_of_their_mean_size": 20.5}, "TASK against HSE06": {"on_each_member's_sign": {"agree": 4, "disagree": 0}, "on_each_pair's_order": {"agree": 6, "disagree": 0}, "mean_difference": 0.08, "mean_absolute_difference_as_percent_of_the_mean_size": 4.4, "mean_absolute_difference_in_changes_between_members_as_percent_of_their_mean_size": 34.3}, "r²SCAN against HSE06": {"on_each_member's_sign": {"agree": 4, "disagree": 0}, "on_each_pair's_order": {"agree": 6, "disagree": 0}, "mean_difference": -0.308, "mean_absolute_difference_as_percent_of_the_mean_size": 12.3, "mean_absolute_difference_in_changes_between_members_as_percent_of_their_mean_size": 13.8}}}]}